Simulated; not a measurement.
{"formula": "ZrO2", "space_group": "P4_2/nmc", "property": "the electronic and static permittivities, Born charges and optical vibrations at Γ", "method": {"name": "the dielectric response, starting from the crystal as relaxed in r²SCAN0", "program": "our DFT code", "run_in": "r²SCAN0", "as_run": ["Our DFT code calculated the response to a field and the vibrations at Γ by perturbation theory in r²SCAN0, for the relaxed crystal."], "by_quantity": ["birefringence: r²SCAN0, of the electrons alone, at long wavelengths; in size", "refractive index: r²SCAN0, of the electrons alone, at long wavelengths"], "in_general": "Perturbation theory gives the electronic permittivity and, except in most magnets, the Born charges. Where it can't take the ground state's functional, another stands in. Harmonic vibrations give the ions' part. Against measurements, r²SCAN's electronic permittivity was typically 5% off (HSE06's 2%), at worst 31% high or 66% low, and the top frequency 3%. Across 120 crystals, r²SCAN's static permittivity was typically 4% off below 20, and 21% above. Our DFT code gives the electrons' response and force constants. A repeat uses VASP. Our own scripts take slopes where runs give only forces or Berry phases, impose symmetry and sum rules, find the modes, and apply Gonze and Lee's formulas."}, "notes": ["Our DFT code calculated the response to a field and the vibrations at Γ by perturbation theory in r²SCAN0, for the relaxed crystal."], "structure": {"origin_choice": 2, "cell": {"a": 3.581, "c": 5.18}, "sites": [["Zr", "2a", 0.75, 0.25, 0.75], ["O", "4d", 0.25, 0.25, 0.05]], "relaxed_in": "r²SCAN0", "starting_structure": "a calculated one from the Materials Project"}, "values": {"electronic_permittivity": 4.52, "static_permittivity": 42.4, "refractive_index": 2.126, "birefringence": 0.096, "lowest_optical_vibration_at_Γ_in_cm⁻¹": 123, "highest_vibration_at_Γ_without_the_longitudinal_shift_in_cm⁻¹": 679, "highest_vibration_at_Γ_with_the_longitudinal_shift_in_cm⁻¹": 771}, "notes_on_the_results": {"notes": ["Electronic permittivity ε∞, with the ions held: 4.65 in the plane of a and b and 4.25 along c, with a mean of 4.52. Well below the gap and above the vibrations, the mean gives a refractive index of 2.126, and the birefringence is 0.096, with the lower index for a field along c.", "Born charges in e, as means over directions: Zr +5.37, O −2.68 (principal values −3.50, −2.46 and −2.09).", "Static permittivity, with the ions free and the cell held: 54.7 in the plane of a and b and 17.7 along c, with a mean of 42.4. Of the 37.9 that the ions add to the mean, 28.8 comes from the vibration at 123 cm⁻¹ (kinetic energy 86% O and 14% Zr), 4.63 from that at 447 cm⁻¹ (88% O and 12% Zr) and 4.48 from that at 336 cm⁻¹ (74% O and 26% Zr). The polar vibrations' mean frequency, weighted by what each adds and taken over inverse squares, is 139 cm⁻¹.", "Optical vibrations at Γ, without the longitudinal shift, in cm⁻¹: 123* (×2), 146 (×2), 292, 319, 336*, 447* (×2), 466 (×2), 619, 663 (×2), 679. Those marked * are infrared-active. The lowest one's kinetic energy is 86% O and 14% Zr, and the highest one's 100% O. With the field that a long polar wave brings, the highest frequency in any direction is 771 cm⁻¹, and that vibration's kinetic energy is 78% O and 22% Zr."]}, "run_times": {"this_calculation": ["Our DFT code, r²SCAN0 DFPT Γ-point phonons with their ground state (6 atoms, 245 k-points): 2.7 min on 16 vCPUs (AMD EPYC).", "Our DFT code, r²SCAN0 single point (6 atoms, 36 k-points): 10 s on 16 vCPUs (AMD EPYC).", "Our DFT code, r²SCAN0 DFPT permittivity and Born charges with their ground state, 2 runs (6 atoms): 54 s (36 k-points) and 3.3 min (245 k-points) on 16 vCPUs.", "Together these used 1.9 vCPU-hours."]}}